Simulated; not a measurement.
{"formula": "Li2PO2N", "space_group": "Cmc2_1", "property": "Seebeck coefficient against doping and temperature", "of": {"carriers": "holes"}, "method": {"name": "Boltzmann equation at a constant relaxation time, on r²SCAN's bands with spin–orbit coupling", "program": "The DFT code and BoltzTraP2 26.3.1", "known_error": "In our only tests with gaps over 1 eV in r²SCAN, on three oxides and TiCoSb, whose gaps reach 2.2 eV, it fell short of all 14 measured coefficients, typically by a third."}, "notes": ["BoltzTraP2 interpolated the bands from 177 k-points that symmetry leaves distinct, and misses further points near the edges by about 1 meV.", "Each mass is that of one parabolic band with as many holes and the same conductivity or Seebeck coefficient.", "The values without an axis are for grains of all orientations side by side.", "While one sign of carrier conducts, the coefficient depends on how the relaxation time changes with energy, and not on its length. The second set of values has scattering in proportion to the density of states, which in doped crystals missed measurements by more, nearly always falling short, and sometimes had the wrong sign.", "Doping only moves the Fermi level in the static crystal's bands, which is crude at 10²¹ per cm³. Phonon drag and polarons are left out, and whether the crystal can be so doped or so heated isn't calculated.", "The remaining notes are on the crystal's structure and ground state.", "The gap in r²SCAN is typically 20 to 30% too narrow, by our tests."], "caution": "Some of these results are doubtful; see the notes after them.", "structure": {"cell": {"a": 9.012, "b": 5.384, "c": 4.701}, "sites": [["Li", "8b", 0.1663, 0.1585, 0], ["P", "4a", 0, 0.3448, 0.498], ["O", "8b", 0.1397, 0.1931, 0.4158], ["N", "4a", 0, 0.385, 0.8423]], "relaxed_in": "r²SCAN", "starting_structure": "a calculated one from the Materials Project"}, "values": {"net_doping_per_cm3": [1e+18, 1e+19, 1e+20, 1e+21], "seebeck_coefficient_microvolt_per_K": {"300 K": [825, 626, 429, 238], "600 K": [891, 693, 494, 297], "900 K": [911, 712, 514, 315]}, "seebeck_coefficient_with_scattering_by_density_of_states_microvolt_per_K": {"300 K": [786, 588, 393, 222], "600 K": [927, 729, 531, 337], "900 K": [947, 749, 550, 351]}, "seebeck_coefficient_by_axis_microvolt_per_K": {"a": {"300 K": [776, 578, 379, 180], "600 K": [810, 612, 413, 211], "900 K": [825, 627, 428, 226]}, "b": {"300 K": [831, 633, 435, 243], "600 K": [889, 690, 492, 293], "900 K": [904, 705, 507, 307]}, "c": {"300 K": [845, 647, 450, 261], "600 K": [912, 713, 515, 317], "900 K": [927, 728, 530, 330]}}, "conductivity_over_relaxation_time_1e18_per_ohm_m_s": {"300 K": [0.0026, 0.026, 0.26, 2.4], "600 K": [0.0021, 0.021, 0.21, 2.0], "900 K": [0.0019, 0.019, 0.19, 1.9]}, "conductivity_over_relaxation_time_by_axis_1e18_per_ohm_m_s": {"a": {"300 K": [0.0018, 0.018, 0.18, 1.6], "600 K": [0.00085, 0.0085, 0.084, 0.77], "900 K": [0.00054, 0.0054, 0.053, 0.5]}, "b": {"300 K": [0.0022, 0.022, 0.22, 2.1], "600 K": [0.0018, 0.018, 0.18, 1.7], "900 K": [0.0016, 0.016, 0.16, 1.6]}, "c": {"300 K": [0.0038, 0.038, 0.37, 3.6], "600 K": [0.0036, 0.036, 0.36, 3.6], "900 K": [0.0037, 0.037, 0.37, 3.7]}}, "fermi_level_below_the_valence_band_top_eV": {"300 K": [-0.19, -0.13, -0.07, 0.0], "600 K": [-0.43, -0.31, -0.19, -0.07], "900 K": [-0.68, -0.5, -0.32, -0.14]}, "conductivity_mass_in_electron_masses": {"300 K": [11, 11, 11, 12], "600 K": [14, 14, 14, 14], "900 K": [14, 14, 15, 15]}, "seebeck_mass_in_electron_masses": {"300 K": [13, 13, 13, 13], "600 K": [11, 11, 11, 11], "900 K": [8.4, 8.4, 8.4, 8.2]}, "highest_power_factor_over_relaxation_time_1e10_W_per_m_K2_s": {"300 K": 14, "600 K": 18, "900 K": 19}, "doping_at_that_power_factor_per_cm3": {"300 K": 1e+21, "600 K": 1e+21, "900 K": 1e+21}, "seebeck_coefficient_at_that_power_factor_microvolt_per_K": {"300 K": 238, "600 K": 297, "900 K": 315}, "gap_of_these_bands_eV": 6.53}, "ground_state": {"method": "r²SCAN", "program": "dft", "energy_above_hull_meV_per_atom": 0, "magnetic_order": "none"}, "notes_on_the_results": {"notes": ["The holes are so heavy that they may hop rather than move in bands, which the calculation assumes.", "The bands have a gap of 6.53 eV, against a gap of 6.53 eV without spin–orbit coupling.", "Within 0.3 eV of their top, the valence bands have maxima at a point near k = (0.02, 0, 0.31) (2 valleys) and at the zone-boundary point k = (0, 0, 0.5) (one valley, in one spin–orbit branch, 0.09 eV lower). Here k is in the reciprocal axes of the conventional cell. Valleys with a barrier of under 15 meV between them count as one. Where the coupling parts the spins, a valley that is named for a point may lie beside it.", "The highest power factor is sought among the dopings of 10¹⁷ to 10²¹ per cm³ that give the coefficient the carriers' own sign, and leave the Fermi level within 0.5 eV of the gap. At 300, 600 and 900 K it is still rising at one of those limits."]}, "run_times": {"this_property": ["r²SCAN+SOC single point with band energies, 3 runs (12 atoms, 96 k-points): from 8 s (bands at 37 k-points) to 16 s (bands at 104 k-points) on 16 vCPUs (AMD EPYC), summing to 34 s.", "BoltzTraP2, band interpolation and Boltzmann transport (12 atoms, 12 bands, 177 irreducible k-points): 8 s on 4 vCPUs (Intel Xeon).", "BoltzTraP2, band interpolation and search for valleys (12 atoms, 12 bands, 177 irreducible k-points): 4 s on 4 vCPUs (Intel Xeon).", "Together these used 9.9 vCPU-minutes."]}}